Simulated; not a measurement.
{"formula": "C22H16Ag4N14O12", "space_group": "P-1", "property": "refractive index and optical absorption", "method": {"name": "r²SCAN+rVV10 by independent particles, moved to HSE06's gap, without excitons, local fields, phonons or spin–orbit coupling", "program": "dft", "known_error": "In our tests on 54 crystals with direct gaps over 1.2 eV, it missed the refractive index measured below the gap by 3% on average, while Abbe numbers were about a quarter too high, and absorption near the edge was often only half the measured."}, "notes": ["Local fields would lower the index and the absorption most for light polarised perpendicular to its chains.", "The onsets share the error of HSE06's gap. In our tests on 80 compounds of Cu or Ag, HSE06 missed the measured gap by 0.35 eV on average, and was usually too narrow.", "Coordinates of k are in the reciprocal axes of the conventional cell.", "The remaining notes are on the crystal's structure and ground state.", "r²SCAN+rVV10 puts Cu's and Ag's filled d levels too high, so such a compound's gap is typically 0.6 to 1.1 eV too narrow, and can close."], "values": {"refractive_index_at_long_wavelengths": 1.84, "electronic_permittivity": 3.4, "refractive_index_at_589_nm": 1.89, "refractive_index_at_589_nm_by_polarisation": {"at 37° from a": 1.65, "nearly perpendicular to the ab plane": 1.96, "at 18° from b": 2.02}, "birefringence_at_long_wavelengths": 0.341, "birefringence_at_589_nm": 0.37, "abbe_number": 26, "onset_of_direct_absorption_at_1_per_μm_eV": 3.83, "onset_above_band_gap_eV": 0.05, "onset_of_direct_absorption_at_10_per_μm_eV": 4.51, "direct_absorption_at_589_nm_per_μm": 0, "efficiency_of_an_ideal_solar_cell_0.5_μm_thick_by_direct_absorption_percent": 0.2}, "structure": {"cell": {"a": 6.54, "b": 10.419, "c": 11.444, "alpha": 64.71, "beta": 88.67, "gamma": 72.2}, "sites": [["Ag", "2i", 0.1327, 0.2982, 0.4444], ["Ag", "2i", 0.2535, 0.4675, 0.5594], ["C", "2i", 0.1751, 0.8901, 0.411], ["C", "2i", 0.2226, 0.7995, 0.6336], ["C", "2i", 0.2304, 0.4314, 0.1703], ["C", "2i", 0.2451, 0.174, 0.7648], ["C", "2i", 0.2475, 0.0845, 0.9985], ["C", "2i", 0.254, 0.3359, 0.8575], ["C", "2i", 0.2588, 0.5836, 0.2677], ["C", "2i", 0.2664, 0.6748, 0.0354], ["C", "2i", 0.32, 0.9669, 0.3962], ["C", "2i", 0.3688, 0.8732, 0.6268], ["C", "2i", 0.4222, 0.9596, 0.5058], ["O", "2i", 0.2036, 0.3171, 0.1755], ["O", "2i", 0.239, 0.1445, 0.6718], ["O", "2i", 0.2493, 0.9848, 0.1072], ["O", "2i", 0.26, 0.4569, 0.8489], ["O", "2i", 0.2736, 0.6121, 0.3626], ["O", "2i", 0.2796, 0.7718, 0.9291], ["N", "2i", 0.1263, 0.8069, 0.5276], ["N", "2i", 0.2379, 0.4554, 0.2781], ["N", "2i", 0.2445, 0.0652, 0.888], ["N", "2i", 0.2493, 0.2231, 0.9785], ["N", "2i", 0.2514, 0.3082, 0.7522], ["N", "2i", 0.2544, 0.5397, 0.0525], ["N", "2i", 0.2601, 0.6944, 0.1466], ["H", "2i", 0.0933, 0.8962, 0.3271], ["H", "2i", 0.1786, 0.733, 0.7265], ["H", "2i", 0.2472, 0.9617, 0.8976], ["H", "2i", 0.2424, 0.2491, 0.0565], ["H", "2i", 0.2521, 0.5181, 0.9726], ["H", "2i", 0.2669, 0.7952, 0.1392], ["H", "2i", 0.3489, 0.032, 0.2987], ["H", "2i", 0.4375, 0.8625, 0.7165]], "relaxed_in": "r²SCAN+rVV10", "starting_structure": "a measured one from the Crystallography Open Database"}, "ground_state": {"method": "r²SCAN+rVV10", "program": "dft", "energy_above_hull_meV_per_atom": 107, "magnetic_order": "none"}, "notes_on_the_results": {"notes": ["Every transition is moved up by 1.14 eV, which makes the least direct gap 3.79 eV, as in HSE06. That is also its band gap, to within 0.02 eV.", "The transition across r²SCAN+rVV10's least direct gap, at the zone-boundary point k = (0.5, 0.5, 0), is forbidden or nearly so: its Kane energy 2|p|²/m is under 0.01 eV. The first transition at that point whose mean Kane energy is 1 eV or more lies 0.86 eV higher.", "Some polarisation reaches 1 per μm at 3.79 eV, and at 4.51 eV all of them do, a spread of 0.72 eV. The first polarisation lies at 41° from b and the last at 38° from b, 9° apart.", "Up to 11 eV, the mean ε₂, smoothed by 0.1 eV, has peaks of 2.3 at 5.0 eV and 4.9 at 7.3 eV.", "The remaining notes are on the crystal's structure and ground state.", "Its volume ends 6% smaller than in the measured structure from which it began. The calculation leaves out thermal and zero-point expansion."]}, "run_times": {"this_property": ["HSE06 single point with band energies (68 atoms, 18 k-points, bands at 6 k-points): 47 s on 32 vCPUs (AMD EPYC).", "r²SCAN+rVV10 single point with independent-particle optics (68 atoms, 36 k-points, 18-point k-mesh for the optics, 324 bands, k·p interpolation between the k-points): 74 s on 16 vCPUs (AMD EPYC).", "r²SCAN+rVV10 single point with independent-particle optics (68 atoms, 36 k-points, 1 k-point for the optics, 95 empty bands): 61 s on 16 vCPUs (AMD EPYC).", "Together these used 61 vCPU-minutes."]}}